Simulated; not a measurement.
{"formula": "Cs2(O2)Br", "space_group": "C2/m", "property": "Bader charges", "method": {"name": "r²SCAN+rVV10, with Bader's analysis of the density", "program": "our DFT code", "known_error": "In our tests on over 100 crystals, our DFT code's and VASP's mean charges of an element differed by 0.01 e in the median, and by about 0.3 e at most, in perchlorates, where our DFT code's match a calculation with all the electrons."}, "notes": ["A Bader charge is not an oxidation state: in a salt it's usually smaller, and in an alloy it also counts how the atoms share the space.", "Our own script averages the atoms' charges, and gives any maximum of the density on a bond between two like atoms of a non-metal or metalloid to those atoms.", "The remaining notes are on the crystal's structure and ground state.", "Where the moments lie on non-metals, the gap in r²SCAN+rVV10 can be far narrower than a hybrid functional's.", "r²SCAN+rVV10 can choose the wrong magnetic order, or give one to a crystal that really has none."], "caution": "The crystal's structure or ground state is in some doubt; see the notes after the results.", "structure": {"cell": {"a": 7.748, "b": 5.202, "c": 8.14, "beta": 96.81}, "sites": [["Cs", "4i", 0.3309, 0, 0.7258], ["Br", "2a", 0, 0, 0], ["O", "4h", 0, 0.1277, 0.5]], "relaxed_in": "r²SCAN+rVV10", "starting_structure": "a calculated one from the Alexandria database"}, "values": {"mean_charges_e": {"Cs": 0.86, "Br": -0.82, "O": -0.44}, "mean_basin_volumes_Å3": {"Cs": 38.2, "Br": 46.4, "O": 16.8}}, "ground_state": {"method": "r²SCAN+rVV10", "program": "our DFT code", "energy_above_hull_meV_per_atom": 36, "magnetic_order": "antiferromagnetic", "kind_of_order_is_decided_in_this_method": false}, "notes_on_the_results": {"notes": ["The basins leave out 4% of the cell, where the density is under 0.001 electrons per bohr³.", "The remaining notes are on the crystal's structure and ground state.", "The magnetic order is undecided, since the lowest states are too close to rank with confidence.", "The gap depends on the order: in r²SCAN+rVV10 and on the same k-points, another state, with a net moment of 1.0 μB per formula unit, has a gap that is 0.23 eV narrower."]}, "run_times": {"this_property": ["Our DFT code, r²SCAN+rVV10 single point with Bader charges (10 atoms, 128 k-points, spin-polarised): 40 s on 16 vCPUs (AMD EPYC)."]}}